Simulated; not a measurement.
{"formula": "Ta6FeRu5", "space_group": "Immm", "property": "altermagnetism and spin splitting", "method": {"name": "r²SCAN", "program": "dft", "known_error": "Its classing of a given order agreed with a second analysis for all 137 antiferromagnets in our tests, so it is as sure as the calculated order and structure."}, "notes": ["These values belong to the calculated collinear order, which may well not be the real one, and another order would have others.", "The values leave out spin–orbit coupling.", "The remaining notes are on the crystal's structure and ground state.", "r²SCAN puts the magnetic metals Cr, Fe and Co too low in energy beside many of their compounds, so one that has been made can seem unstable, most of all where that element is among its competing phases.", "r²SCAN can give a metal moments that are too large, or that the real one lacks, and can choose the wrong order."], "caution": "The crystal's structure or ground state is in some doubt; see the notes after the results.", "values": {"is_altermagnet": false, "largest_spin_moment_within_a_sphere_μB": 2.13}, "structure": {"cell": {"a": 4.422, "b": 6.297, "c": 13.377}, "sites": [["Ta", "4g", 0, 0.2382, 0], ["Ta", "8l", 0, 0.2566, 0.3383], ["Fe", "2b", 0, 0.5, 0.5], ["Ru", "2c", 0.5, 0.5, 0], ["Ru", "4i", 0, 0, 0.1766], ["Ru", "4j", 0.5, 0, 0.3354]], "relaxed_in": "r²SCAN", "starting_structure": "a calculated one from the Alexandria database"}, "ground_state": {"method": "r²SCAN", "program": "dft", "energy_above_hull_meV_per_atom": 51, "magnetic_order": "antiferromagnetic", "kind_of_order_is_decided_in_this_method": false}, "notes_on_the_results": {"notes": ["In the calculated order, spins are parallel out to 7.69 Å, and opposed in all of the Fe–Fe pairs at 7.72 Å and in none at 8.84 Å. The real crystal's pattern can be another.", "It isn't an altermagnet, since a translation takes one spin's atoms to the other's, which makes the two spins' bands the same at every k-point. None of the orders that were searched is one.", "The remaining notes are on the crystal's structure and ground state.", "The magnetic order is undecided, since the lowest states are too close to rank with confidence."]}}